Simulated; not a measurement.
{"formula": "As4S3", "space_group": "Pnma", "property": "relaxed structure and ground state", "method": {"name": "HSEsol", "program": "dft", "in_general": "The crystal is relaxed with density functional theory in a plane-wave PAW code, using HSEsol, a hybrid of PBEsol with a quarter of exact exchange at short range, with spin. DFT starts from a learned potential's guess (PET-MAD or PET-OMat) where that lies near the starting structure, and from the starting structure too where the guess goes far. A few collinear magnetic orders are tried wherever a moment survives, and the relaxation keeps the starting symmetry unless such an order lowers it. All this is at 0 K, for perfectly ordered crystals, without zero-point energy, spin–orbit coupling, a Hubbard U or long-range dispersion forces. Here r²SCAN relaxes each crystal first and searches its magnetic orders. HSEsol then relaxes it again on a coarser k-mesh, and its energy is corrected to the usual mesh by the change that r²SCAN shows between the two. In HSE06, where we tested it, that leaves an error of about 2 meV per atom in an insulator, and up to 20 in a metal. Where both functionals give a crystal no moments and a gap of over 0.15 eV, and r²SCAN shows that the coarser mesh displaces its structure, that is corrected in the same way.", "caveats": ["HSEsol keeps HSE06's screening length, which HSE06's authors chose partly by its agreement with 13 solids' measured band gaps, and this crystal may have been among them.", "Another known form has the same space group, so a measurement may be of that."]}, "values": {"volume_Å3_per_atom": 27.2, "density_g_per_cm3": 3.45, "formation_energy_eV_per_atom": -0.118, "band_gap_eV": 2.78, "least_direct_gap_eV": 2.78, "magnetic_order": "none"}, "structure": {"cell": {"a": 9.13, "b": 8.045, "c": 10.369}, "sites": [["As", "4c", 0.0188, 0.25, 0.0824], ["As", "4c", 0.1639, 0.25, 0.5553], ["As", "8d", 0.1526, 0.5962, 0.7785], ["S", "4c", 0.402, 0.25, 0.6035], ["S", "8d", 0.1662, 0.0424, 0.413]], "relaxed_in": "HSEsol", "starting_structure": "a measured one from the Crystallography Open Database", "before_relaxation": {"space_group": "Pnma", "cell": {"a": 9.12, "b": 7.99, "c": 10.1}, "sites": [["As", "4c", 0.0188, 0.25, 0.0697], ["As", "4c", 0.1575, 0.25, 0.5587], ["As", "8d", 0.1466, 0.5966, 0.7838], ["S", "4c", 0.3921, 0.25, 0.617], ["S", "8d", 0.1674, 0.0402, 0.4149]]}}, "measured": ["Measured at an unlisted temperature: a = 9.120 Å, b = 7.990 Å and c = 10.100 Å (Journal of the Chemical Society A: Inorganic, Physical, Theoretical, page 1800, 1970; COD 9012835). The relaxed volume is 3.5% larger. In the measured cell, the relaxed fractional coordinates put every atom within 0.17 Å of its measured place."], "notes_on_the_results": {"notes": ["Relaxed As₄S₃: space group Pnma, 28 atoms in the primitive cell, 27.20 Å³ per atom, 3.45 g/cm³", "Neighbours: As1 has 1 S at 2.20 Å and 2 As at 2.46 Å. As2 has 3 S at 2.23 Å [AsS₃ trigonal pyramid]. As3 has 1 S at 2.21 Å and 2 As at 2.46 and 2.48 Å. S1 has 2 As at 2.20 and 2.23 Å (106° apart). S2 has 2 As at 2.21 and 2.23 Å (106° apart).", "The strongest bonds, judged by their lengths, form separate As₄S₃ groups, and the shortest contact between those is As–S at 3.55 Å.", "DFT ends in this structure both from the starting structure and from a learned potential's guess. Those two relaxations were in r²SCAN, from whose result HSEsol went on.", "Formation energy: −0.118 eV per atom, from black As (space group Cmce; HSEsol puts this form 19 meV per atom lower than grey As) and orthorhombic S₈ (space group Fddd).", "Magnetism: no moments.", "r²SCAN had relaxed the crystal to 29.19 Å³ per atom.", "Band gap (HSEsol): 2.78 eV, direct, at Γ. On this structure r²SCAN's gap is 2.29 eV, and direct."]}, "run_times": {"this_calculation": ["r²SCAN single point, 3 runs (28 atoms): from 11 s (3×3×3 k-mesh, spin-polarised) to 24 s (54 k-points) on 16 vCPUs, summing to 47 s.", "r²SCAN single point (28 atoms, 8 k-points): 23 s on 4 vCPUs (Intel Xeon).", "r²SCAN relaxation, 3 runs (28 atoms): from 13 s (12 k-points, 8 steps) to 17 s (54 k-points, 2 steps) on 16 vCPUs, summing to 47 s.", "HSEsol relaxation (28 atoms, 8 k-points, 10 steps): 9.6 min on 32 vCPUs (AMD EPYC).", "r²SCAN single point with band energies, 2 runs (28 atoms, 3×3×3 k-mesh): 16 s (bands at 47 k-points) and 16 s (bands at 4 k-points) on 16 vCPUs.", "HSEsol single point with band energies (28 atoms, 3×3×3 k-mesh, bands at 1 k-point): 2.5 min on 32 vCPUs (AMD EPYC).", "Together these used 7.0 vCPU-hours."]}}